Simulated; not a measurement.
{"formula": "Mg3MnPd6", "space_group": "P2_1/m", "property": "Bader charges", "method": {"name": "r²SCAN, with Bader's analysis of the density", "program": "our DFT code", "known_error": "In our tests on over 100 crystals, our DFT code's and VASP's mean charges of an element differed by 0.01 e in the median, and by about 0.3 e at most, in perchlorates, where our DFT code's match a calculation with all the electrons."}, "notes": ["Sites are numbered by element in the order of the structure's list, and are given only where an element's atoms differ by 0.05 e or more.", "A Bader charge is not an oxidation state: in a salt it's usually smaller, and in an alloy it also counts how the atoms share the space.", "Our own script averages the atoms' charges, and gives any maximum of the density on a bond between two like atoms of a non-metal or metalloid to those atoms.", "Electrons between the atoms, as in an electride, count as an atom's unless the density has a maximum there.", "The remaining notes are on the crystal's structure and ground state.", "r²SCAN can give a metal moments that are too large, or that the real one lacks, and can choose the wrong order."], "structure": {"cell": {"a": 7.56, "b": 4.494, "c": 9.532, "beta": 108.44}, "sites": [["Mg", "2e", 0.0401, 0.25, 0.3875], ["Mg", "2e", 0.275, 0.25, 0.9882], ["Mg", "2e", 0.8605, 0.25, 0.7919], ["Mn", "2e", 0.4532, 0.25, 0.5912], ["Pd", "2e", 0.1578, 0.25, 0.6853], ["Pd", "2e", 0.3498, 0.25, 0.2971], ["Pd", "2e", 0.5655, 0.25, 0.8779], ["Pd", "2e", 0.6514, 0.25, 0.1863], ["Pd", "2e", 0.7493, 0.25, 0.4948], ["Pd", "2e", 0.9579, 0.25, 0.0866]], "relaxed_in": "r²SCAN", "starting_structure": "a calculated one from the Alexandria database"}, "values": {"mean_charges_e": {"Mg": 1.59, "Mn": 0.84, "Pd": -0.94}, "charges_of_unlike_sites_e": {"Pd1": -1.07, "Pd2": -0.98, "Pd3": -0.85, "Pd4": -0.46, "Pd5": -1.02, "Pd6": -1.23}, "mean_basin_volumes_Å3": {"Mg": 5.4, "Mn": 11.5, "Pd": 21.0}}, "ground_state": {"method": "r²SCAN", "program": "our DFT code", "energy_above_hull_meV_per_atom": 32, "magnetic_order": "antiferromagnetic"}, "run_times": {"this_property": ["Our DFT code, r²SCAN single point with Bader charges (40 atoms, 144 k-points, spin-polarised): 4.0 min on 16 vCPUs (Intel Xeon)."]}}